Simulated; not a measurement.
{"what": "the N 1s XPS line, atom by atom", "series": ["the N 1s line in this stack, by the atom's bonds and depth, with typical atoms of the commonest and the most unlike bondings", "the N 1s line of N in each bonding at an interface, from that of the TaN electrode there, by the stack"], "stack": "amorphous HfO₂ between TaN(001) electrodes", "model": "The clean cell has 301 atoms and an area of 126 Å², with sides of 11.2 and 11.2 Å. It repeats the electrode and the oxide with no vacuum, so it's a shorted capacitor with two interfaces, whose outer planes of metal are 18.6 Å apart. The electrode is 5 atomic planes of stoichiometric rock-salt TaN(001). It has r²SCAN's lattice. The oxide has its exact formula, with no further oxygen for the electrode. So thin a glass lies partly in layers along the electrodes. The learned potential PET-MAD melted the oxide and cooled it over 19 ps to its bulk's density, with springs that kept the electrode whole and the layers from mixing. r²SCAN took the lowest of 3 such stacks, moved oxygen between its faces and its middle to let out a frozen charge, tried 28 local disturbances on it (none of the last round lowered it by over 0.06 eV), and relaxed its atoms and period. It is one model, and a real interface has many structures. A barrier comes from a straight line through the oxide's inner potentials, extended towards the metal, though in a glass they can bend. ", "method": "XPS binding energies by ΔSCF in VASP 6.6.1, with plane waves to 420 eV and PAW potentials, in the meta-GGA r²SCAN, the meta-GGA LAK and the GGA PBEsol, each self-consistent. A binding energy is the total energy with one core electron taken from one atom, less the ground state's, with the atoms held. The valence electrons relax about the hole. The hole is spherical and has no spin, and the other core electrons are frozen, so there are no multiplets, spin–orbit splittings, satellites or widths. The structures were relaxed beforehand in our DFT code's r²SCAN. The runs have the one k-point (¼, ¼, 0), 0.2 eV of Gaussian smearing and no spin. The electron goes to the Fermi level, so the cell stays neutral. The hole's periodic images are removed by this study's own model of a Gaussian charge between grounded plates, with the oxide's calculated optical permittivity. The metal's electrons screen the hole, partly on its own atom, whose gain is counted in the bands within about 1 eV of the Fermi level. Holes are made only in the metal and within about 5.5 Å of it, since in so small a cell a further one and its images can pull the oxide's conduction band down to the Fermi level. The PAW files are Hf_sv_GW, N, O and Ta_sv_GW. Where mixing didn't settle, a run went on by direct minimisation, and any error from FEXCP is that first try's.", "known_errors": "Against measurements, this study's HSE06 values (r²SCAN's at metals) were off on average by 0.32 eV (28.4%) in 55 shifts of atoms at interfaces or defects (with the right sign in 50 of the 51 of 0.3 eV or more), 0.33 eV (12.1%) in 16 shifts between layers (with the right sign in 16 of the 16 of 0.3 eV or more) and 0.42 eV (42% of a typical shift of 1 eV) in 38 lines counted from another element's or from a metal's Fermi level. Our marks are 25% with nine right signs in ten for each of the first two groups, and 0.5 eV for the third. By those, the first misses. Without GeO₂'s values, whose miss led us to change Ge's PAW file, the first group was 0.29 eV (26.6%) off, and the first misses. 49 more measured values have no calculated one. A measured peak's assignment to a bonding is itself often inferred, and some were measured on another shell, as Ga's and Ge's 3d. As a test of the frozen core, HSE06's shifts between gas molecules were set against all-electron ΔSCF in PySCF: N 1s was, on average over 5 shifts, 0.07 eV (2%) off. The oxide's binding energies include this model's interface dipole, and are probably too high: against 18 measurements, such stacks' barriers for electrons in our DFT code's HSE06 were 0.8 eV off on average (25%) with oxidised interfaces and 1.3 eV (42%) with stoichiometric ones, mostly too low. In r²SCAN, in two stacks on Ru, a 4 × 4 mesh of k-points lowered the metal's line by 0.12 to 0.13 eV, which can be most of a metal atom's shift, and six of the oxide's by up to 0.06 eV (6% of a shift of 1 eV). In four stacks, twice the area moved eight of the oxide's lines by −0.07 to +0.12 eV. It raised most those whose hole draws part of an electron into the oxide, as happens where the barrier is low. ", "conventions": "A shift is positive where the binding energy is higher, and counts from a layer's mean line in the clean stack: N 1s from that of the electrode. A mean line is that of the layer's regular inner atoms, with their mean initial state and the mean screening of up to three of them. In the oxide they are those 3 to 5.5 Å from the metal, which screens them more than it would a thick film, and so unevenly that this zero is uncertain by a few tenths of an eV. A shift's initial-state part is that of the core's Kohn–Sham level in the ground state, and its final-state part is the rest, which comes from how the hole is screened. Each binding energy is calculated as a difference from the same line in a gas, and put on an absolute scale by the measured N 1s at 405.56 eV in NH₃ (as given in Huang, J. Chem. Theory Comput., 20, 7990, 2024). A shift uses no measured value. Bader charges are our DFT code's, in r²SCAN, without the hole. Atoms keep their numbers in the clean stack. A depth counts from the plane that divides two layers, which an interface's own atoms can lie on either side of.", "mean_lines": [{"line": "N 1s", "layer": "electrode", "inner_atoms": 14, "of_which_a_hole_counts_in_the_mean": 1, "shift_eV": "the zero", "N 1s binding energy from the Fermi level, eV": {"r²SCAN": 397.88, "LAK": 397.83, "PBEsol": 398.16}, "standard_deviation_of_their_initial_state_shifts_in_PBEsol_eV": 0.24}], "atoms_with_a_hole": [{"atom": "N55", "place": "4.4 Å into the electrode from the electrode's outer plane at interface 1", "bonds_angstrom": {"Ta57": 2.151, "Ta66": 2.169, "Ta58": 2.238, "Ta65": 2.242, "Ta35": 2.336, "Ta87": 2.396}, "bader_charge": -1.81, "N 1s shift, eV": {"r²SCAN": 0.04, "LAK": 0.03, "PBEsol": 0.03}, "parts_of_PBEsol's_shift_eV": {"initial_state": 0.03, "final_state": 0.0}, "N 1s binding energy from the Fermi level, eV": {"r²SCAN": 397.92, "LAK": 397.87, "PBEsol": 398.2}}, {"atom": "N17", "place": "0.7 Å outside the electrode's outer plane at interface 2", "bonds_angstrom": {"Hf289": 2.083, "Ta21": 2.126, "Ta25": 2.17, "Ta24": 2.206, "Ta20": 2.266}, "bader_charge": -1.65, "N 1s shift, eV": {"r²SCAN": -0.69, "LAK": -0.73, "PBEsol": -0.65}, "parts_of_PBEsol's_shift_eV": {"initial_state": -0.86, "final_state": 0.21}, "N 1s binding energy from the Fermi level, eV": {"r²SCAN": 397.19, "LAK": 397.1, "PBEsol": 397.51}}, {"atom": "N18", "place": "in the electrode's outer plane at interface 2", "bonds_angstrom": {"Ta25": 2.133, "Ta22": 2.14, "Ta21": 2.236, "Ta12": 2.255, "Ta50": 2.339, "Hf216": 2.632}, "bader_charge": -1.75, "N 1s shift, eV": {"r²SCAN": -0.05, "LAK": -0.07, "PBEsol": -0.05}, "parts_of_PBEsol's_shift_eV": {"initial_state": -0.09, "final_state": 0.04}, "N 1s binding energy from the Fermi level, eV": {"r²SCAN": 397.82, "LAK": 397.76, "PBEsol": 398.11}}, {"atom": "N2", "place": "in the electrode's outer plane at interface 2", "bonds_angstrom": {"Ta22": 2.217, "Ta12": 2.237, "Hf155": 2.364, "Ta34": 2.423, "Ta13": 2.432, "Ta5": 2.452}, "bader_charge": -1.8, "N 1s shift, eV": {"r²SCAN": -0.4, "LAK": -0.42, "PBEsol": -0.38}, "parts_of_PBEsol's_shift_eV": {"initial_state": -0.37, "final_state": -0.01}, "N 1s binding energy from the Fermi level, eV": {"r²SCAN": 397.48, "LAK": 397.42, "PBEsol": 397.79}}, {"atom": "N16", "place": "in the electrode's outer plane at interface 2", "bonds_angstrom": {"Ta19": 2.203, "Ta6": 2.208, "Ta48": 2.211, "Ta24": 2.222, "Ta20": 2.244}, "bader_charge": -1.73, "N 1s shift, eV": {"r²SCAN": -0.49, "LAK": -0.51, "PBEsol": -0.48}, "parts_of_PBEsol's_shift_eV": {"initial_state": -0.55, "final_state": 0.07}, "N 1s binding energy from the Fermi level, eV": {"r²SCAN": 397.39, "LAK": 397.32, "PBEsol": 397.68}}], "agreement_of_the_functionals_on_those_shifts": {"margin": 0.1, "all methods": {"on_each_atom's_sign": {"agree": 3, "disagree": 0, "too_close_to_tell": 2}, "on_each_pair's_order": {"agree": 8, "disagree": 0, "too_close_to_tell": 2}}, "LAK against r²SCAN": {"on_each_atom's_sign": {"agree": 3, "disagree": 0, "too_close_to_tell": 2}, "on_each_pair's_order": {"agree": 8, "disagree": 0, "too_close_to_tell": 2}, "mean_difference": -0.022, "mean_absolute_difference_as_percent_of_the_mean_size": 6.6, "mean_absolute_difference_in_changes_between_atoms_as_percent_of_their_mean_size": 3.2}, "PBEsol against r²SCAN": {"on_each_atom's_sign": {"agree": 3, "disagree": 0, "too_close_to_tell": 2}, "on_each_pair's_order": {"agree": 8, "disagree": 0, "too_close_to_tell": 2}, "mean_difference": 0.012, "mean_absolute_difference_as_percent_of_the_mean_size": 4.8, "mean_absolute_difference_in_changes_between_atoms_as_percent_of_their_mean_size": 6.3}}, "PBEsol's initial-state shifts of all the N atoms, with no hole": [{"layer": "electrode", "bonded_to": "four Ta and one Hf", "atoms": 3, "mean_eV": -0.76, "range_eV": [-0.86, -0.66]}, {"layer": "electrode", "bonded_to": "five Ta and one Hf", "atoms": 12, "mean_eV": -0.16, "range_eV": [-0.63, 0.18]}, {"layer": "electrode", "bonded_to": "five Ta", "atoms": 12, "mean_eV": -0.45, "range_eV": [-0.66, -0.28]}, {"layer": "electrode", "bonded_to": "six Ta", "atoms": 38, "mean_eV": 0.12, "range_eV": [-0.25, 0.35]}], "median minutes for one hole on 32 CPUs, with each functional starting from the last one's orbitals": {"PBEsol": 11.2, "r²SCAN": 5.3, "LAK": 6.3}, "run_times": ["single points of the ground state in VASP, in PBEsol, then r²SCAN, then LAK (301 atoms): 1,907 s on 32 vCPUs (AMD EPYC).", "single points with a core hole in VASP, in PBEsol, then r²SCAN, then LAK, 5 runs (301 atoms): 1,008 to 1,776 s each on 32 vCPUs (AMD EPYC)."]}